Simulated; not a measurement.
{"formula": "CsI", "space_group": "Pm-3m", "property": "the gap and the moments in HISS, a hybrid with two range separations", "method": {"name": "a middle-range hybrid, starting from the crystal as relaxed in r²SCAN+rVV10", "program": "dft", "run_in": "HISS", "in_general": "HISS has exact exchange only at middle range (Lucero et al., 2012). Spin–orbit coupling and zero-point motion are left out. Allowing for those, in our tests it usually beat HSE06 in main-group semiconductors above 1.5 eV (tetrahedral ones mostly within 0.3), copper and silver halides, and wide-gap ionic crystals, though there it stays too narrow. Narrower gaps were too wide, and transition-metal oxides' by up to 3 eV. The DFT code gives the levels and the moments, and our own scripts find the band edges among them.", "caveats": ["Spin–orbit coupling, which is left out, may narrow this gap. In our tests on 207 iodides, pooled over methods from PBE and r²SCAN to hybrids and G₀W₀, it took 0.2 eV off the gap in the median, and up to 0.5.", "The authors of HISS fitted its three parameters partly to the band gaps of a small set of solids, and this crystal may have been among them."]}, "notes": ["The DFT code calculated the crystal as relaxed in r²SCAN+rVV10, with no atom moved, in HISS, which has exact exchange only at middle range, on PBE: at most 36%, where two electrons are 0.8 Å apart, and none where they meet or are far apart."], "values": {"band_gap_by_HISS_in_eV": 5.35, "excess_of_the_least_direct_gap_over_the_band_gap_by_HISS_in_eV": 0.09}, "structure": {"cell": {"a": 4.537}, "sites": [["Cs", "1a", 0, 0, 0], ["I", "1b", 0.5, 0.5, 0.5]], "relaxed_in": "r²SCAN+rVV10", "starting_structure": "a measured one from the Crystallography Open Database"}, "notes_on_the_results": {"notes": ["Band gap (HISS): 5.35 eV, indirect, from M to Γ. The least direct gap is 5.44 eV, at Γ. Spin–orbit coupling, which is left out, may narrow this gap. In our tests on 207 iodides, pooled over methods from PBE and r²SCAN to hybrids and G₀W₀, it took 0.2 eV off the gap in the median, and up to 0.5. r²SCAN+rVV10's own gap is 4.53 eV, and its least direct gap is 4.61 eV."]}, "run_times": {"this_calculation": ["HISS single point with band energies (2 atoms, 54 k-points, bands at 2 k-points): 10 s on 16 vCPUs (Intel Xeon)."]}}